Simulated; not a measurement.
{"formula": "Na2RuCl6", "space_group": "P2_1/c", "property": "effective masses", "method": {"name": "r²SCAN without spin–orbit coupling or phonons, as the bare bands' conductivity masses, averaged over each edge's carriers at 300 K", "program": "The DFT code and BoltzTraP2 26.3.1"}, "notes": ["A carrier's mass is the harmonic mean over directions.", "The distance to the next band is the least at one k-point, among the states within 0.1 eV of the edge.", "The moments are held in their order, which a real crystal may have lost at 300 K. Another order, even of nearly the same energy, can halve or double a heavy mass.", "Values are capped at 50 mₑ. A heavier mass is only rough, and the interpolation's noise can make it far too light.", "The remaining notes are on the crystal's structure and ground state.", "r²SCAN can choose the wrong magnetic order, or give one to a crystal that really has none."], "caution": "Some of these results are doubtful; see the notes after them.", "structure": {"cell": {"a": 6.547, "b": 6.86, "c": 11.172, "beta": 122.4}, "sites": [["Na", "4e", 0.3054, 0.1004, 0.7717], ["Ru", "2a", 0, 0, 0], ["Cl", "4e", 0.1081, 0.0268, 0.2361], ["Cl", "4e", 0.2205, 0.713, 0.0552], ["Cl", "4e", 0.3461, 0.1828, 0.0566]], "relaxed_in": "r²SCAN", "starting_structure": "a calculated one from the Alexandria database"}, "values": {"electron_mass_mₑ": 32, "electron_masses_by_direction_mₑ": {"at 6° from the normal to the ab plane": 18, "at 6° from a": 27, "along b": "over 50"}, "electron_density_of_states_mass_mₑ": 19, "effective_density_of_conduction_states_at_300_K_per_cm3": 2e+21, "distance_to_the_next_conduction_band_of_its_spin_eV": 0.0, "hole_mass_mₑ": 9.2, "hole_masses_by_direction_mₑ": {"at 17° from a": 3.7, "at 17° from the normal to the ab plane": 19, "along b": "over 50"}, "hole_density_of_states_mass_mₑ": 9.0, "effective_density_of_valence_states_at_300_K_per_cm3": 6.8e+20, "distance_to_the_next_valence_band_of_its_spin_eV": 0.0}, "ground_state": {"method": "r²SCAN", "program": "dft", "energy_above_hull_meV_per_atom": 0, "magnetic_order": "antiferromagnetic", "kind_of_order_is_decided_in_this_method": false}, "notes_on_the_results": {"notes": ["Electrons: 18.1 mₑ at 6° from the normal to the ab plane, 27.4 at 6° from a and 480 along b, with a harmonic mean of 32.0. Their density-of-states mass, with all bands and valleys, is 18.7 mₑ. At the edge's own wavevector, the next band of its spin lies 0.02 eV higher. Among the states within 0.1 eV of the edge, that vertical distance falls to zero.", "Holes: 3.69 mₑ at 17° from a, 18.7 at 17° from the normal to the ab plane and 350 along b, with a harmonic mean of 9.16. Their density-of-states mass, with all bands and valleys, is 9.04 mₑ. At the edge's own wavevector, the next band of its spin lies 0.08 eV lower. Among the states within 0.1 eV of the edge, that vertical distance falls to zero.", "The gap of these bands, 0.51 eV, is well under HSE06's, 1.92, so their edges may be other states than the real ones, or have other shapes.", "The magnetic cell is twice as large as the crystal's primitive cell. That folds the bands, so the next band can be the same one, brought from another wavevector.", "The remaining notes are on the crystal's structure and ground state.", "The magnetic order is undecided, since the lowest states are too close to rank with confidence.", "The gap depends on the order: in r²SCAN and on the same k-points, another state, with a net moment of 2.0 μB per formula unit, has a gap that is 0.11 eV narrower.", "Without a U, the gap in r²SCAN of a compound with moments on an open d shell can be several times too narrow.", "The ground state leaves out spin–orbit coupling, which is strong on Ru, and can change or remove the moments, and with them the order and any gap."], "on_the_method": {"known_error": "We have no test on magnets or on bands as narrow as its electrons' and holes', whose masses depend strongly on the functional, and whose real carriers often hop as small polarons."}}, "run_times": {"this_property": ["r²SCAN single point with band energies, 6 runs (36 atoms, 48 k-points, spin-polarised): from 43 s (bands at 1 k-point) to 8.6 min (bands at 320 k-points) on 16 vCPUs (AMD EPYC), summing to 23 min.", "BoltzTraP2, band interpolation and Boltzmann transport (36 atoms, 12 bands, 299 irreducible k-points): 3 s on 4 vCPUs (Intel Xeon).", "Together these used 6.2 vCPU-hours."]}}